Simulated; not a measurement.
{"formula": "Na3B7O12", "space_group": "P-1", "property": "electric field gradients and quadrupole couplings", "method": {"name": "r²SCAN", "program": "dft", "known_error": "In our tests on 74 crystals, 83 quadrupole couplings of various elements lay typically 10% from the measured ones, and within 25% four times in five, though small ones can be far off."}, "notes": ["The gradients are for atoms at rest. Vzz is the tensor's principal value of largest size. A coupling is the size of eQVzz/h, for the isotope's tabulated quadrupole moment Q (Stone, IAEA, INDC(NDS)-0833, 2021). A site's number counts its element's sites in the structure's order.", "The remaining notes are on the crystal's structure and ground state.", "The gap in r²SCAN is typically 20 to 30% too narrow, by our tests."], "caution": "Some of these results are doubtful; see the notes after them.", "values": {"sites": {"Na1": {"Vzz_1e21_V_per_m2": 1.51, "asymmetry": 0.11, "isotope": "23Na", "quadrupole_coupling_size_MHz": 3.79, "highest_NQR_line_MHz": 1.9}, "Na2": {"Vzz_1e21_V_per_m2": -2.38, "asymmetry": 0.41, "isotope": "23Na", "quadrupole_coupling_size_MHz": 5.98, "highest_NQR_line_MHz": 3.07}, "Na3": {"Vzz_1e21_V_per_m2": -0.74, "asymmetry": 0.83, "isotope": "23Na", "quadrupole_coupling_size_MHz": 1.86, "highest_NQR_line_MHz": 1.03}, "B1": {"Vzz_1e21_V_per_m2": 0.178, "asymmetry": 0.84, "Vzz_axis": "at 53° to its shortest bond (to O)", "isotope": "11B", "quadrupole_coupling_size_MHz": 0.175, "highest_NQR_line_MHz": 0.097}, "B2": {"Vzz_1e21_V_per_m2": 2.48, "asymmetry": 0.24, "Vzz_axis": "at 88° to its shortest bond (to O)", "isotope": "11B", "quadrupole_coupling_size_MHz": 2.44, "highest_NQR_line_MHz": 1.23}, "B3": {"Vzz_1e21_V_per_m2": 2.51, "asymmetry": 0.24, "Vzz_axis": "at 90° to its shortest bond (to O)", "isotope": "11B", "quadrupole_coupling_size_MHz": 2.47, "highest_NQR_line_MHz": 1.25}, "B4": {"Vzz_1e21_V_per_m2": 2.78, "asymmetry": 0.08, "Vzz_axis": "at 87° to its shortest bond (to O)", "isotope": "11B", "quadrupole_coupling_size_MHz": 2.73, "highest_NQR_line_MHz": 1.37}, "B5": {"Vzz_1e21_V_per_m2": 2.51, "asymmetry": 0.06, "Vzz_axis": "at 90° to its shortest bond (to O)", "isotope": "11B", "quadrupole_coupling_size_MHz": 2.46, "highest_NQR_line_MHz": 1.23}, "B6": {"Vzz_1e21_V_per_m2": -0.42, "asymmetry": 0.38, "Vzz_axis": "at 16° to its shortest bond (to O)", "isotope": "11B", "quadrupole_coupling_size_MHz": 0.408, "highest_NQR_line_MHz": 0.209}, "B7": {"Vzz_1e21_V_per_m2": 0.37, "asymmetry": 0.81, "Vzz_axis": "at 86° to its shortest bond (to O)", "isotope": "11B", "quadrupole_coupling_size_MHz": 0.361, "highest_NQR_line_MHz": 0.199}, "O1": {"Vzz_1e21_V_per_m2": 7.95, "asymmetry": 0.44, "isotope": "17O", "quadrupole_coupling_size_MHz": 4.92, "highest_NQR_line_MHz": 1.43}, "O2": {"Vzz_1e21_V_per_m2": 8.57, "asymmetry": 0.3, "isotope": "17O", "quadrupole_coupling_size_MHz": 5.31, "highest_NQR_line_MHz": 1.56}, "O3": {"Vzz_1e21_V_per_m2": 7.81, "asymmetry": 0.13, "isotope": "17O", "quadrupole_coupling_size_MHz": 4.84, "highest_NQR_line_MHz": 1.45}, "O4": {"Vzz_1e21_V_per_m2": 9.47, "asymmetry": 0.3, "isotope": "17O", "quadrupole_coupling_size_MHz": 5.86, "highest_NQR_line_MHz": 1.73}, "O5": {"Vzz_1e21_V_per_m2": 9.17, "asymmetry": 0.31, "isotope": "17O", "quadrupole_coupling_size_MHz": 5.67, "highest_NQR_line_MHz": 1.67}, "O6": {"Vzz_1e21_V_per_m2": 8.62, "asymmetry": 0.36, "isotope": "17O", "quadrupole_coupling_size_MHz": 5.34, "highest_NQR_line_MHz": 1.56}, "O7": {"Vzz_1e21_V_per_m2": 9.2, "asymmetry": 0.33, "isotope": "17O", "quadrupole_coupling_size_MHz": 5.69, "highest_NQR_line_MHz": 1.67}, "O8": {"Vzz_1e21_V_per_m2": 8.18, "asymmetry": 0.17, "isotope": "17O", "quadrupole_coupling_size_MHz": 5.06, "highest_NQR_line_MHz": 1.51}, "O9": {"Vzz_1e21_V_per_m2": 8.97, "asymmetry": 0.24, "isotope": "17O", "quadrupole_coupling_size_MHz": 5.55, "highest_NQR_line_MHz": 1.65}, "O10": {"Vzz_1e21_V_per_m2": 8.54, "asymmetry": 0.39, "isotope": "17O", "quadrupole_coupling_size_MHz": 5.29, "highest_NQR_line_MHz": 1.54}, "O11": {"Vzz_1e21_V_per_m2": 9.8, "asymmetry": 0.67, "isotope": "17O", "quadrupole_coupling_size_MHz": 6.06, "highest_NQR_line_MHz": 1.7}, "O12": {"Vzz_1e21_V_per_m2": -9.76, "asymmetry": 0.96, "isotope": "17O", "quadrupole_coupling_size_MHz": 6.04, "highest_NQR_line_MHz": 1.61}}}, "structure": {"cell": {"a": 6.649, "b": 8.226, "c": 8.867, "alpha": 95.55, "beta": 100.54, "gamma": 99.5}, "sites": [["Na", "2i", 0.0514, 0.0811, 0.2882], ["Na", "2i", 0.2659, 0.2293, 0.9786], ["Na", "2i", 0.4322, 0.268, 0.6638], ["B", "2i", 0.0989, 0.731, 0.2463], ["B", "2i", 0.1586, 0.4504, 0.2936], ["B", "2i", 0.1881, 0.4947, 0.725], ["B", "2i", 0.2729, 0.8708, 0.0487], ["B", "2i", 0.2886, 0.8468, 0.527], ["B", "2i", 0.4021, 0.9538, 0.8086], ["B", "2i", 0.4888, 0.3052, 0.3061], ["O", "2i", 0.045, 0.5946, 0.6839], ["O", "2i", 0.0994, 0.8154, 0.1067], ["O", "2i", 0.1242, 0.3375, 0.7595], ["O", "2i", 0.1735, 0.8572, 0.3846], ["O", "2i", 0.219, 0.5979, 0.2433], ["O", "2i", 0.2396, 0.9221, 0.9052], ["O", "2i", 0.2756, 0.3315, 0.3165], ["O", "2i", 0.2837, 0.9614, 0.65], ["O", "2i", 0.3946, 0.5411, 0.7325], ["O", "2i", 0.4122, 0.7305, 0.5431], ["O", "2i", 0.4638, 0.1655, 0.1883], ["O", "2i", 0.4706, 0.8771, 0.1342]], "relaxed_in": "r²SCAN", "starting_structure": "a measured one from the Crystallography Open Database"}, "ground_state": {"method": "r²SCAN", "program": "dft", "energy_above_hull_meV_per_atom": 0, "magnetic_order": "none"}, "notes_on_the_results": {"notes": ["By Löwdin's projections, B3's p orbital along the axis of Vzz holds 0.53 electrons, and the two across it 0.62 each on average; B4's p orbital along the axis of Vzz holds 0.49 electrons, and the two across it 0.62 each on average; B5's p orbital along the axis of Vzz holds 0.54 electrons, and the two across it 0.62 each on average. These counts move charge from anions to cations, so they compare only between sites with like neighbours, and to about 0.03 electron. In our tests an imbalance of under 0.2 electron followed the gradient poorly.", "Where the asymmetry is near 1, Vzz's sign and axis say little."]}, "run_times": {"this_property": ["r²SCAN single point with electric field gradients (44 atoms, 96 k-points): 18 s on 16 vCPUs (AMD EPYC).", "r²SCAN single point (44 atoms, 96 k-points): 39 s on 16 vCPUs (AMD EPYC).", "Together these used 15 vCPU-minutes."]}}